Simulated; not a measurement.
{"property": "hyperfine couplings of a paramagnetic defect, as ESR and ENDOR would see them", "host": "α-Al₂O₃", "formula": "Al2O3", "defect": "an interstitial C", "symbol": "C_i", "charge": 1, "spin_S": "1/2", "method": "Every coupling is calculated by DFT, and not measured, in the plane-wave PAW program VASP 6.6.1 (a patched build), with the tensors as in Szász, Hornos, Marsman and Gali (Phys. Rev. B 88, 075202). Each is under its method's name: the screened hybrid HSE06; DD-PBE0, an unscreened hybrid with a share of 1/ε∞ = 0.322 of exact exchange (with ε∞ from r²SCAN in our DFT code); the meta-GGA r²SCAN; or the GGA PBEsol. With less exact exchange a trapped carrier tends to spread further. The cell has 190 sites, on r²SCAN's lattice from our DFT code, with the Γ point alone, a cutoff of 400 eV and the PAW files Al_GW, C and O. The starting structure and the spin came from an earlier search over sites, shapes and spins, in r²SCAN and HSE06 in our DFT code. HSE06 relaxed it at that spin, aiming at forces under 0.05 eV/Å. Each method was then made self-consistent at that one structure and spin, from HSE06's orbitals. The contact term includes VASP's perturbative term for the core's polarisation at C and O, which VASP finds with a GGA's potential in every method. It leaves out the frozen core's polarisation at Al. The calculation is scalar-relativistic, with no spin–orbit coupling, and so has no g shift and no orbital term. It has no vibrations either. Nuclear spins, moments and abundances are from EasySpin's table, after Stone (IAEA INDC(NDS)-0658 and 0650).", "lab_check": "For nuclei other than transition-metal guests' own, the method passed its check against 73 measured couplings of 45 centres: HSE06's median error in a coupling's size was 7%, with 65 within 30%. DD-PBE0's was 7%, r²SCAN's 10% and PBEsol's 19%. HSE06's median error in 16 measured quadrupole couplings' sizes was 8%, and 58 of 71 centres had the point group of their source's model. Signs weren't checked, and many of the measured values were read from abstracts or from others' tables. Another 8 measured centres have no finished calculation.", "known_error": "In tests in HSE06 on a few centres, the largest coupling of the atom with the most spin changed by up to 7% in a cell twice as large (5 centres, in SiC, AlN, Si₃N₄ and HfO₂), by up to 3% with a higher cutoff and finer grids (9 centres), and by under 1% when relaxed further (10). In the first two of those tests, weaker couplings changed by up to 11% and 6%. All of those were at the Γ point. For five more centres in smaller cells of InGaZnO₄, In₂O₃ and ZnO, three of them at a mean-value point, the higher cutoff and finer grids changed none by over 4%. In narrower gaps the spin reaches further, and the errors are larger: for Se⁺ in Si, in PBEsol, 512 sites on a mesh changed the nearest Si's coupling by about 20%, and a weaker one by over a factor of two. Each PAW file was tested on a few small radicals or free ions, against all-electron X2C in PySCF in the same functional, with the coupling's operator by our own code. Each isotope below has VASP's error in a for the worst test with s-like spin, and for the worst with pure p or d spin, whose a comes from polarisation alone, where there was such a test. Those errors are percentages of the all-electron HSE06 value, and a positive one lies on the side away from zero. With p or d spin, much of r²SCAN's and PBEsol's difference from HSE06 in a is this error in the core's treatment, so b and the atoms' spins compare the functionals more fairly. The field gradients weren't tested in that way. Quadrupole couplings of B, Zn, Ga, Ge and In may be somewhat off. Searching 47 defects again, with three times the random moves, found a state that was over 0.1 eV lower at 5 of their 154 stable charges (3%), all in oxides.", "definitions": "Couplings are for H = S·A·I, with the state's whole spin S, and include the sign of the isotope's magnetic moment. The isotropic part a is the contact term. The axial part b is half of the dipolar principal value of largest size, so an axial tensor has a + 2b along its axis and a − b across it. At g = 2, 28.0 MHz splits a line by 1 mT. Vzz is the electric field gradient's principal value of largest size, and η is |Vxx − Vyy|/|Vzz|. In the methods other than HSE06, b and Vzz are from the principal values whose axes lie nearest to HSE06's. An atom's spin is the net spin, in electrons, of all the space that is nearer to it than to any other atom, so a vacancy's is shared among its neighbours. The parts by angular momentum are those within its PAW sphere, which misses much of a diffuse orbital and can take in some of a neighbour's. Places are in Å from the defect's middle. They and the axes are in the Cartesian frame of the primitive cell below. A small v is a vacancy.", "notes": ["In the search this charge was never the lowest, at any Fermi level in the gap, so it would be seen only out of equilibrium, as after light or irradiation.", "The quadrupole coupling of Al may be somewhat too small, through its PAW file."], "structure_in_HSE06": {"in_words": "One C lies between the sites, with 2 O at 1.37 to 1.45 Å and 1 Al at 1.86 Å. Of the host's other atoms, these have drawn apart: Al–O from 1.86 to 2.59 Å and O–Al from 1.97 to 2.65 Å.", "atoms_as_element_x_y_z_spin": ["C 0.00 0.00 0.00 0.72", "O 1.28 0.18 -0.46 0.07", "O 0.03 -0.85 1.17 0.05", "Al -1.10 0.29 -1.47 0.01", "Al 1.92 -1.10 0.75 0.00", "O -1.90 -1.23 -0.65 0.02", "O 0.18 1.75 1.64 0.05", "Al 1.71 1.79 0.35 0.01", "O -1.65 1.87 -0.64 0.01", "O 0.91 -2.34 -0.61 0.01"]}, "spin_on_all_atoms_by_element": {"HSE06": {"Al": 0.04, "C": 0.72, "O": 0.24}, "DD-PBE0": {"Al": 0.03, "C": 0.73, "O": 0.23}, "r²SCAN": {"Al": 0.03, "C": 0.73, "O": 0.24}, "PBEsol": {"Al": 0.05, "C": 0.68, "O": 0.27}}, "isotopes": {"¹³C": {"I": "1/2", "γ/2π_MHz/T": 10.708, "natural_abundance_percent": 1.07, "tests_on_radicals": {"with s-like spin": {"all_electron_a_in_HSE06_MHz": 288, "VASP's_error_percent": {"HSE06": 1, "r²SCAN": 9, "PBEsol": 5}}, "with pure p spin": {"all_electron_a_in_HSE06_MHz": 83.2, "VASP's_error_percent": {"HSE06": 5, "r²SCAN": 40, "PBEsol": 19}}, "VASP's_error_in_b_in_HSE06_percent": 3}}, "¹⁷O": {"I": "5/2", "γ/2π_MHz/T": -5.774, "Q_barn": -0.0256, "natural_abundance_percent": 0.038, "tests_on_radicals": {"with s-like spin": {"all_electron_a_in_HSE06_MHz": -275, "VASP's_error_percent": {"HSE06": 3, "r²SCAN": 15, "PBEsol": 6}}, "with pure p spin": {"all_electron_a_in_HSE06_MHz": -58.8, "VASP's_error_percent": {"HSE06": 5, "r²SCAN": 69, "PBEsol": 19}}, "VASP's_error_in_b_in_HSE06_percent": 2}}, "²⁷Al": {"I": "5/2", "γ/2π_MHz/T": 11.103, "Q_barn": 0.1466, "natural_abundance_percent": 100.0, "tests_on_radicals": {"with s-like spin": {"all_electron_a_in_HSE06_MHz": 640, "VASP's_error_percent": {"HSE06": -1, "r²SCAN": -5, "PBEsol": 0}}, "with pure p spin": {"all_electron_a_in_HSE06_MHz": -118, "VASP's_error_percent": {"HSE06": 4, "r²SCAN": 11, "PBEsol": -4}}, "VASP's_error_in_b_in_HSE06_percent": 0}}}, "about_the_shells": "No symmetry was imposed on the runs. The approximate point group has those of the crystal's operations that keep the nearby atoms within 0.07 Å (0.2 Å in a flexible network, if its bonds match), and the main spins and their couplings within 15%, in HSE06 or on a mesh if one was run. Spins and tensors are averaged over it, since the supercell and its k-point often have less symmetry than the defect. Where they split like nuclei by more than that, the group found is too low. A shell is the nuclei of one element that lie about as far from the defect's middle and whose principal values match within about 5% of the largest, by symmetry or by chance. Its values are their mean, and its place, neighbours and axis are those of one of them. Only the defect's own atoms, those with the most spin and the most strongly coupled are given, and none that lies nearly as close to the defect's image in the next cell. The values are for one frozen structure, whose spin can be gathered on fewer atoms than ESR finds. A real centre that hops or tunnels between like distortions shows their average, and one on another of the host's sites may differ.", "approximate_point_group": "C1", "shells": [{"nucleus": "¹³C", "count": 1, "role": "the defect's own and the one with the most spin in HSE06", "place_Å": "0.00 0.00 0.00", "neighbours": "2 O at 1.37 to 1.45 Å and 1 Al at 1.86 Å", "spin_on_each_atom": {"HSE06": 0.724, "DD-PBE0": 0.733, "r²SCAN": 0.727, "PBEsol": 0.681}, "spin_in_its_sphere_in_HSE06": {"s": 0.035, "p": 0.438}, "isotropic_a_MHz": {"HSE06": 153, "DD-PBE0": 164, "r²SCAN": 220, "PBEsol": 111}, "core's_part_of_a_in_HSE06_MHz": -97.8, "axial_b_MHz": {"HSE06": 87.4, "DD-PBE0": 88.3, "r²SCAN": 91.2, "PBEsol": 81.2}, "principal_values_in_HSE06_MHz": [328, 68.9, 63.1], "axis_of_b_in_HSE06": "-0.02 0.83 0.55"}, {"nucleus": "¹⁷O", "count": 1, "place_Å": "0.18 1.75 1.64", "from_the_nearest_atom_with_the_most_spin_Å": 2.4, "neighbours": "4 Al at 1.86 to 2.00 Å", "spin_on_each_atom": {"HSE06": 0.05, "DD-PBE0": 0.049, "r²SCAN": 0.051, "PBEsol": 0.055}, "spin_in_its_sphere_in_HSE06": {"s": 0.004, "p": 0.035}, "isotropic_a_MHz": {"HSE06": -32.3, "DD-PBE0": -33.1, "r²SCAN": -35.1, "PBEsol": -30.0}, "core's_part_of_a_in_HSE06_MHz": 5.84, "axial_b_MHz": {"HSE06": -7.97, "DD-PBE0": -7.9, "r²SCAN": -8.27, "PBEsol": -8.35}, "principal_values_in_HSE06_MHz": [-48.3, -24.4, -24.3], "axis_of_b_in_HSE06": "0.11 0.63 0.77", "quadrupole_coupling_eQVzz/h_MHz": {"HSE06": 2.83, "DD-PBE0": 2.86, "r²SCAN": 2.75, "PBEsol": 2.56}, "η_in_HSE06": 0.11}, {"nucleus": "¹⁷O", "count": 1, "place_Å": "1.28 0.18 -0.46", "from_the_nearest_atom_with_the_most_spin_Å": 1.37, "neighbours": "1 C at 1.37 Å and 3 Al at 1.85 to 2.02 Å", "spin_on_each_atom": {"HSE06": 0.071, "DD-PBE0": 0.069, "r²SCAN": 0.071, "PBEsol": 0.075}, "spin_in_its_sphere_in_HSE06": {"s": 0.001, "p": 0.042}, "isotropic_a_MHz": {"HSE06": -6.07, "DD-PBE0": -6.88, "r²SCAN": -16.3, "PBEsol": -0.36}, "core's_part_of_a_in_HSE06_MHz": 8.62, "axial_b_MHz": {"HSE06": -13.8, "DD-PBE0": -13.8, "r²SCAN": -13.4, "PBEsol": -13.7}, "principal_values_in_HSE06_MHz": [-33.6, 8.39, 7.03], "axis_of_b_in_HSE06": "0.04 0.83 0.56", "quadrupole_coupling_eQVzz/h_MHz": {"HSE06": -5.78, "DD-PBE0": -5.85, "r²SCAN": -5.8, "PBEsol": -5.43}, "η_in_HSE06": 0.71}, {"nucleus": "²⁷Al", "count": 1, "place_Å": "1.60 -1.14 -1.96", "from_the_nearest_atom_with_the_most_spin_Å": 2.77, "neighbours": "6 O at 1.82 to 2.11 Å", "spin_on_each_atom": {"HSE06": 0.007, "DD-PBE0": 0.007, "r²SCAN": 0.007, "PBEsol": 0.009}, "spin_in_its_sphere_in_HSE06": {"s": 0.003, "p": 0.002, "d": 0.001}, "isotropic_a_MHz": {"HSE06": 28.8, "DD-PBE0": 27.4, "r²SCAN": 30.0, "PBEsol": 36.2}, "axial_b_MHz": {"HSE06": 1.85, "DD-PBE0": 1.81, "r²SCAN": 1.86, "PBEsol": 2.0}, "principal_values_in_HSE06_MHz": [32.5, 27.2, 26.8], "axis_of_b_in_HSE06": "-0.27 0.50 0.82", "quadrupole_coupling_eQVzz/h_MHz": {"HSE06": 5.24, "DD-PBE0": 5.3, "r²SCAN": 5.02, "PBEsol": 5.01}, "η_in_HSE06": 0.74}, {"nucleus": "²⁷Al", "count": 1, "place_Å": "-1.10 0.29 -1.47", "from_the_nearest_atom_with_the_most_spin_Å": 1.86, "neighbours": "5 O at 1.80 to 2.06 Å and 1 C at 1.86 Å", "spin_on_each_atom": {"HSE06": 0.007, "DD-PBE0": 0.006, "r²SCAN": 0.004, "PBEsol": 0.011}, "spin_in_its_sphere_in_HSE06": {"s": -0.003, "p": -0.002, "d": 0.004}, "isotropic_a_MHz": {"HSE06": -23.2, "DD-PBE0": -25.8, "r²SCAN": -30.9, "PBEsol": -11.0}, "axial_b_MHz": {"HSE06": 2.93, "DD-PBE0": 2.95, "r²SCAN": 2.75, "PBEsol": 2.85}, "principal_values_in_HSE06_MHz": [-27.3, -24.8, -17.3], "axis_of_b_in_HSE06": "0.70 -0.68 0.24", "quadrupole_coupling_eQVzz/h_MHz": {"HSE06": -19.4, "DD-PBE0": -19.5, "r²SCAN": -18.8, "PBEsol": -18.8}, "η_in_HSE06": 0.39}, {"nucleus": "¹⁷O", "count": 1, "place_Å": "0.03 -0.85 1.17", "from_the_nearest_atom_with_the_most_spin_Å": 1.45, "neighbours": "1 C at 1.45 Å and 3 Al at 1.94 to 2.08 Å", "spin_on_each_atom": {"HSE06": 0.048, "DD-PBE0": 0.046, "r²SCAN": 0.048, "PBEsol": 0.05}, "spin_in_its_sphere_in_HSE06": {"s": 0.001, "p": 0.023}, "isotropic_a_MHz": {"HSE06": -8.87, "DD-PBE0": -9.46, "r²SCAN": -17.2, "PBEsol": -4.08}, "core's_part_of_a_in_HSE06_MHz": 4.79, "axial_b_MHz": {"HSE06": -8.95, "DD-PBE0": -9.01, "r²SCAN": -8.58, "PBEsol": -8.8}, "principal_values_in_HSE06_MHz": [-26.8, 1.12, -0.94], "axis_of_b_in_HSE06": "-0.01 0.89 0.45", "quadrupole_coupling_eQVzz/h_MHz": {"HSE06": -6.74, "DD-PBE0": -6.81, "r²SCAN": -6.79, "PBEsol": -6.39}, "η_in_HSE06": 0.27}, {"nucleus": "²⁷Al", "count": 1, "place_Å": "1.71 1.79 0.35", "from_the_nearest_atom_with_the_most_spin_Å": 2.5, "neighbours": "6 O at 1.84 to 2.03 Å", "spin_on_each_atom": {"HSE06": 0.006, "DD-PBE0": 0.005, "r²SCAN": 0.005, "PBEsol": 0.008}, "spin_in_its_sphere_in_HSE06": {"s": 0.002, "p": 0.001, "d": 0.002}, "isotropic_a_MHz": {"HSE06": 18.1, "DD-PBE0": 16.8, "r²SCAN": 19.2, "PBEsol": 24.5}, "axial_b_MHz": {"HSE06": 1.44, "DD-PBE0": 1.41, "r²SCAN": 1.46, "PBEsol": 1.56}, "principal_values_in_HSE06_MHz": [21.0, 17.1, 16.2], "axis_of_b_in_HSE06": "0.22 0.89 0.39", "quadrupole_coupling_eQVzz/h_MHz": {"HSE06": 3.36, "DD-PBE0": 3.39, "r²SCAN": 3.23, "PBEsol": 3.24}, "η_in_HSE06": 0.82}, {"nucleus": "¹⁷O", "count": 1, "place_Å": "-1.90 -1.23 -0.65", "from_the_nearest_atom_with_the_most_spin_Å": 2.36, "neighbours": "4 Al at 1.86 to 1.91 Å", "spin_on_each_atom": {"HSE06": 0.02, "DD-PBE0": 0.02, "r²SCAN": 0.021, "PBEsol": 0.023}, "spin_in_its_sphere_in_HSE06": {"s": 0.002, "p": 0.014}, "isotropic_a_MHz": {"HSE06": -13.6, "DD-PBE0": -13.7, "r²SCAN": -14.0, "PBEsol": -12.5}, "core's_part_of_a_in_HSE06_MHz": 2.29, "axial_b_MHz": {"HSE06": -3.65, "DD-PBE0": -3.58, "r²SCAN": -3.91, "PBEsol": -3.9}, "principal_values_in_HSE06_MHz": [-20.9, -10.2, -9.66], "axis_of_b_in_HSE06": "0.94 0.33 -0.03", "quadrupole_coupling_eQVzz/h_MHz": {"HSE06": 2.93, "DD-PBE0": 2.96, "r²SCAN": 2.89, "PBEsol": 2.75}, "η_in_HSE06": 0.97}], "agreement_between_methods": {"about": "Each is against HSE06. The overlap is 1 − Σ|s − s′|/Σ(|s| + |s′|) over all atoms, and is 1 where their spins are the same. The counts and the mean are over the shells above that have a principal value of 5 MHz or more in HSE06, and the mean is of the changes' sizes, in the principal value whose axis lies nearest to that of HSE06's largest.", "DD-PBE0": {"overlap_of_the_atoms'_spins": 0.99, "shells_with_the_same_sign_of_a": "8 of 8", "same_strongest_shell": true, "mean_change_in_the_largest_principal_value_percent": 4}, "r²SCAN": {"overlap_of_the_atoms'_spins": 0.99, "shells_with_the_same_sign_of_a": "8 of 8", "same_strongest_shell": true, "mean_change_in_the_largest_principal_value_percent": 16}, "PBEsol": {"overlap_of_the_atoms'_spins": 0.96, "shells_with_the_same_sign_of_a": "8 of 8", "same_strongest_shell": true, "mean_change_in_the_largest_principal_value_percent": 20}}, "host_crystal": {"space_group": "R-3c", "primitive_cell_Å": ["-4.7596 0.0000 0.0000", "2.3798 -4.1219 0.0000", "-2.3798 1.3740 4.3321"], "supercell_matrix": [[-2, -3, -1], [0, 2, -1], [3, 0, -1]], "nearest_image_Å": 12.7}, "run_times": ["a rough start in PBEsol or PBEsol+U, an HSE06 relaxation, and the couplings in HSE06 and then in the three other methods, in VASP (191 atoms): 5,592 s on 16 vCPUs (Intel Xeon)."]}